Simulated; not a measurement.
{"formula": "CoPtAl2", "space_group": "P4/mmm", "property": "relaxed structure and formation energy", "method": {"name": "r²SCAN", "program": "our DFT code", "known_error": "On magnetic metals in our tests, it missed measured formation enthalpies by 0.08 eV per atom and volumes by 2% on average. Its competing phases and elements may have used any of our builds. Put on one zero, their energies agreed within 0.13 meV per atom in nine of ten, but about one magnetic run in fifty ended in another state."}, "notes": ["The values with spin–orbit coupling rest on a further run, with no atom moved and the spins started along c. All the others leave it out. In our tests on six compounds, our DFT code and VASP differed by 0.01 eV per atom on average in the coupling's effect on the formation energy.", "The hull is built from a list of measured and predicted phases of these elements, in the same method. Most of those were relaxed by a learned potential and then loosely by DFT, which in a few left the potential's cell as it was.", "In our tests the cohesive energies of 22 transition metals missed by 0.4 eV per atom on average, and a compound carries its elements' errors in proportion.", "The states at the Fermi level are averaged over about 0.1 eV.", "The formation energy is relative to ferromagnetic fcc Co (lower in r²SCAN than its usual form), fcc Pt and fcc Al.", "Our list of phases has no other structure of this formula, so none was compared.", "r²SCAN puts the magnetic metals Cr, Fe and Co too low in energy beside many of their compounds, so one that has been made can seem unstable, most of all where that element is among its competing phases. In our tests, the formation energies of CoSb, Co₂P, Zr₂Co, HfCo₂, FeGe, FeSi and Cr₃Si lay about 0.1 to 0.2 eV per atom above measured ones, but those of Pt's alloys with Cr or Fe (CrPt₃, FePt, FePt₃ and Fe₃Pt) lay about as far below.", "r²SCAN can give a metal moments that are too large, or that the real one lacks, and can choose the wrong order."], "values": {"formation_energy_eV_per_atom": -0.788, "energy_above_hull_meV_per_atom": 36, "cohesive_energy_eV_per_atom": 5.19, "band_gap_eV": 0.0, "states_at_fermi_level_per_eV_per_atom": 0.27, "unenhanced_sommerfeld_coefficient_mJ_per_K2_per_mol_of_atoms": 0.63, "density_g_per_cm3": 9.88, "volume_Å3_per_atom": 12.94, "magnetic_order": "ferromagnetic", "kind_of_order_is_decided_in_this_method": true, "net_moment_μB_per_formula_unit": 0.89, "formation_energy_with_spin_orbit_eV_per_atom": -0.772, "band_gap_with_spin_orbit_eV": 0.0, "states_at_fermi_level_with_spin_orbit_per_eV_per_atom": 0.28, "dimensions_of_bonding": 3, "is_polar": false, "nearest_neighbours_Å": {"Co–Al": 2.49, "Pt–Al": 2.64}, "neighbours": {"Co": "8 Al at 2.49 Å and 2 Pt at 2.94 Å", "Pt": "8 Al at 2.64 Å, 2 Co at 2.94 Å and 4 Pt at 2.97 Å", "Al": "4 Co at 2.49 Å, 4 Pt at 2.64 Å and 5 Al (1 at 2.68 and 4 at 2.97 Å)"}, "shortest_distances_of_other_pairs_Å": {"Co–Co": 2.97}, "lowest_mixture_of_other_formulas": [{"formula": "CoAl", "space_group": "Pm-3m", "share_of_atoms": 0.5, "formation_energy_eV_per_atom": -0.537, "structure_is_from": "the Materials Project"}, {"formula": "PtAl", "space_group": "P2_13", "share_of_atoms": 0.5, "formation_energy_eV_per_atom": -1.11, "structure_is_from": "the Materials Project"}], "energy_above_that_mixture_meV_per_atom": 36}, "structure": {"cell": {"a": 2.966, "c": 5.887}, "sites": [["Co", "1a", 0, 0, 0], ["Pt", "1b", 0, 0, 0.5], ["Al", "2h", 0.5, 0.5, 0.2272]], "relaxed_in": "r²SCAN", "before_relaxation": {"source": "a calculated one from the Alexandria database", "space_group": "Pmmm", "cell": {"a": 2.863, "b": 3.202, "c": 5.749}, "sites": [["Co", "1a", 0, 0, 0], ["Pt", "1c", 0, 0, 0.5], ["Al", "2t", 0.5, 0.5, 0.2286]]}}, "notes_on_the_results": {"notes": ["DFT reaches this structure both by itself and after a learned potential has taken the relaxation's first steps. No distortion of lower symmetry was looked for, except any that an order of spins or orbitals brings, so the crystal may be unstable against one.", "The crystal's relaxation began in space group Pmmm with 4 atoms in the primitive cell, and ended within 0.03 Å of the higher symmetry of space group P4/mmm.", "The relaxed crystal is itself among the listed phases, one built by analogy with a form of CoNiAl₂."]}, "run_times": {"relaxation_and_ground_state": ["The learned potential PET-OMat, first guess at the structure, which DFT may not use (4 atoms): 13 s on 4 vCPUs (AMD EPYC).", "Our DFT code, r²SCAN single point, 18 runs: from 6 s (4 atoms, 600 k-points, light settings) to 58 s (16 atoms, 144 k-points, spin-polarised, light settings) on 4 vCPUs (Intel Xeon), summing to 6.2 min.", "Our DFT code, r²SCAN single point (16 atoms, 180 k-points, spin-polarised, light settings): 12 s on 16 vCPUs (Intel Xeon).", "Our DFT code, r²SCAN relaxation, 6 runs (spin-polarised): from 11 s (4 atoms, 700 k-points, 11 steps) to 76 s (16 atoms, 960 k-points, 4 steps) on 16 vCPUs (Intel Xeon), summing to 3.7 min.", "Our DFT code, r²SCAN relaxation, 2 runs (4 atoms, spin-polarised): 11 s (294 k-points, 2 steps) and 23 s (280 k-points, 6 steps) on 4 vCPUs (Intel Xeon).", "Our DFT code, r²SCAN single point (8 atoms, 288 k-points, spin-polarised, light settings): 54 s on 4 vCPUs (Intel Xeon).", "Our DFT code, r²SCAN single point with band energies (4 atoms, 3,840 k-points, bands at 636 k-points, spin-polarised): 31 s on 16 vCPUs (Intel Xeon).", "Our DFT code, r²SCAN single point with density of states (4 atoms, 2,744 k-points, spin-polarised): 9 s on 16 vCPUs (AMD EPYC).", "Our DFT code, r²SCAN+SOC single point with density of states (4 atoms, 2,744 k-points): 27 s on 16 vCPUs (Intel Xeon).", "Together these used 1.9 vCPU-hours."]}}